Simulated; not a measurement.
{"formula": "Ba2Zn4GaAl3", "space_group": "P-4m2", "property": "orbital make-up of the electronic states", "method": {"name": "r²SCAN, with Löwdin's projections of the states", "program": "our DFT code", "known_error": "In our tests on 61 crystals, our DFT code and VASP agreed within 0.05 eV on a centre and 1 point on a share nine times in ten, but another choice of orbitals often changes a share by 10 to 60% of itself, and typically moves a centre by 0.1 eV, or by 0.3 for an early metal's d and 0.7 for a metal's p."}, "notes": ["Our DFT code projects the states on free atoms' orbitals, made orthogonal by Löwdin's method, and our own script averages over energy, so counts and shares are approximate.", "A shell's centre is the mean energy of the middle 80% of its filled states, over all its element's atoms, and its marks are the means around their 10% and 90% points. Its count includes its share of the bonds, so a formally empty shell has one too.", "In our tests against measurement (in arXiv:1505.05245 and arXiv:2007.11150), r²SCAN put the d states of Zn and Cd 1.6 to 3.2 eV too high.", "Energies are from the Fermi level, and states are counted down to −17 eV. A shell may have gaps between its marks, so its centre is a mean and needn't be a level. Weight in a distant band can pull a mark far out, and the centre too.", "Densities of states are of both spins, and are converged to about 5%, except beside narrow peaks and in dips. Those at the Fermi level are averaged over about 0.1 eV, so beside a steep edge they take in its tail.", "The rest of the states lies in shells that aren't named, such as most elements' outer s, or in no orbital, as between the atoms. Most metals' empty p shells aren't projected on, so their neighbours' counts and shares take in part of that weight.", "The empty d shell of Ba is projected on for the shares, and not for the counts.", "The d shell of Ba is wide enough to take in part of the neighbours' states, so its weight at the Fermi level can be too high.", "These states are calculated without spin–orbit coupling, which would split Ba 5p."], "structure": {"cell": {"a": 4.494, "c": 11.103}, "sites": [["Ba", "2g", 0, 0.5, 0.2498], ["Zn", "1a", 0, 0, 0], ["Zn", "1b", 0.5, 0.5, 0], ["Zn", "2g", 0, 0.5, 0.6299], ["Ga", "1c", 0.5, 0.5, 0.5], ["Al", "1d", 0, 0, 0.5], ["Al", "2g", 0, 0.5, 0.8761]], "relaxed_in": "r²SCAN", "starting_structure": "a calculated one from the Alexandria database"}, "values": {"filled_shells": {"Ba 5p": {"electrons_per_atom": 6.0, "centre_eV": -13.23, "lower_mark_eV": -13.4, "upper_mark_eV": -12.3}, "Zn 3d": {"electrons_per_atom": 10.0, "centre_eV": -7.29, "lower_mark_eV": -7.5, "upper_mark_eV": -7.1}, "Ga 4s": {"electrons_per_atom": 1.5, "centre_eV": -5.85, "lower_mark_eV": -8.4, "upper_mark_eV": -2.2}, "Ga 4p": {"electrons_per_atom": 2.8, "centre_eV": -2.42, "lower_mark_eV": -6.8, "upper_mark_eV": -0.4}, "Al 3p": {"electrons_per_atom": 3.0, "centre_eV": -2.1, "lower_mark_eV": -6.9, "upper_mark_eV": -0.3}}, "states_at_the_fermi_level_per_eV_per_atom": 0.45, "mean_states_per_eV_per_atom_in_ranges_from_the_fermi_level": {"−1.5 to 0 eV": 0.53, "−0.3 to 0 eV": 0.49, "0 to 0.3 eV": 0.41, "0 to 1.5 eV": 0.29}, "shares_at_the_fermi_level_percent": {"Al 3p": 39, "Ba 5d": 31, "Ga 4p": 11, "Ga 4s": 1, "Zn 3d": 1, "the rest": 17}, "states_at_the_fermi_level_per_eV_per_atom_of_its_element": {"Ba 5d": 0.68, "Zn 3d": 0.014, "Ga 4s": 0.059, "Ga 4p": 0.47, "Al 3p": 0.59}}, "ground_state": {"method": "r²SCAN", "program": "our DFT code", "energy_above_hull_meV_per_atom": 59, "magnetic_order": "none"}, "notes_on_the_results": {"notes": ["Within 1.5 eV of the Fermi level the density of states, per eV and atom and averaged over about 0.1 eV, is highest (0.70) at −0.55 eV. It stays above half of that from −1.68 to +0.53 eV, which reaches beyond those 1.5 eV. Within 1.5 eV of the Fermi level it is lowest (0.16) at +1.25 eV."]}, "run_times": {"this_property": ["Our DFT code, r²SCAN single point with density of states, 2 runs (10 atoms, 256 k-points, 1,350-point k-mesh for the density of states): 26 to 30 s each on 16 vCPUs (AMD EPYC).", "Of these, the runs added for the analysis of the shells (methods run: r²SCAN) used 6.9 vCPU-minutes.", "Of these, the runs added for the analysis of the Fermi level (methods run: r²SCAN) used 8.0 vCPU-minutes.", "A calculation may also rest on runs that weren't added for it."]}}